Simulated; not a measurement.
{"formula": "SrCa2P", "space_group": "R-3m", "property": "relaxed structure and formation energy", "method": {"name": "r²SCAN+rVV10", "program": "dft"}, "notes": ["A learned potential took the relaxation's first steps, and DFT finished it. No distortion of lower symmetry was looked for, except any that an order of spins or orbitals brings, so the crystal may be unstable against one.", "The hull is built from a list of measured and predicted phases of these elements, in the same method. Most of those were relaxed by a learned potential and then loosely by DFT, which in a few left the potential's cell as it was.", "The states at the Fermi level are averaged over about 0.1 eV.", "The formation energy is relative to fcc Sr (ferromagnetic in r²SCAN+rVV10, unlike the real metal; the moments lower that metal by about 8 meV per Sr atom), fcc Ca and black P (measured enthalpies usually start from red P or else from white P, which lies higher).", "Our list of phases has no other structure of this formula, so none was compared."], "caution": "Some of these results are doubtful; see the notes after them.", "values": {"formation_energy_eV_per_atom": -0.739, "energy_above_hull_meV_per_atom": 114, "cohesive_energy_eV_per_atom": 3.22, "band_gap_eV": 0.0, "states_at_fermi_level_per_eV_per_atom": 0.34, "unenhanced_sommerfeld_coefficient_mJ_per_K2_per_mol_of_atoms": 0.79, "density_g_per_cm3": 2.09, "volume_Å3_per_atom": 39.55, "magnetic_order": "ferromagnetic", "kind_of_order_is_decided_in_this_method": false, "net_moment_μB_per_formula_unit": 0.85, "dimensions_of_bonding": 3, "is_polar": false, "nearest_neighbours_Å": {"Ca–P": 2.83, "Sr–Sr": 4.23}, "neighbours": {"Sr": "6 Sr at 4.23 Å and 6 Ca at 4.40 Å [cuboctahedron]", "Ca": "3 P at 2.83 Å, 9 Ca (3 at 3.77 and 6 at 4.23 Å) and 3 Sr at 4.40 Å", "P": "6 Ca at 2.83 Å [PCa₆ octahedron, angles 83 to 97°]"}, "lowest_mixture_of_other_formulas": [{"formula": "Ca5P3", "space_group": "P6_3/mcm", "share_of_atoms": 0.667, "formation_energy_eV_per_atom": -1.28, "structure_is_by_analogy": true}, {"formula": "Sr", "share_of_atoms": 0.25}, {"formula": "Ca", "share_of_atoms": 0.083}], "energy_above_that_mixture_meV_per_atom": 114}, "structure": {"cell": {"a": 4.235, "c": 30.558}, "sites": [["Sr", "3a", 0, 0, 0], ["Ca", "6c", 0, 0, 0.2135], ["P", "3b", 0, 0, 0.5]], "relaxed_in": "r²SCAN+rVV10", "before_relaxation": {"source": "a calculated one from the Alexandria database", "space_group": "R-3m", "cell": {"a": 4.218, "c": 31.181}, "sites": [["Sr", "3a", 0, 0, 0], ["Ca", "6c", 0, 0, 0.2132], ["P", "3b", 0, 0, 0.5]]}}, "notes_on_the_results": {"notes": ["Through its 3 P, Ca shares edges with 3 Ca, and corners with 9 Ca (Ca–P–Ca 97 to 180°). That count leaves out Sr.", "The magnetic order is undecided, since no order with opposed spins was tried. DFT often gives a metal weak moments that the real one lacks, so this one's may not be real."], "on_the_method": {"known_error": "On compounds with a large volume per atom in our tests, it missed measured formation enthalpies by 0.06 eV per atom and volumes by 1.7% on average. Its competing phases and elements may have used any of our builds. Put on one zero, their energies agreed within 0.13 meV per atom in nine of ten, but about one magnetic run in fifty ended in another state."}}, "run_times": {"relaxation_and_ground_state": ["The learned potential PET-MAD, first guess at the structure, which DFT may not use (4 atoms): 13 s on 4 vCPUs (Intel Xeon).", "r²SCAN+rVV10 single point, 4 runs (4 atoms): from 5 s (338 k-points, light settings) to 15 s (338 k-points, spin-polarised, light settings) on 4 vCPUs (AMD EPYC), summing to 37 s.", "r²SCAN+rVV10 relaxation, 3 runs (4 atoms): from 17 s (338 k-points, spin-polarised, 6 steps) to 35 s (1,728 k-points, spin-polarised, 5 steps) on 16 vCPUs, summing to 71 s.", "r²SCAN+rVV10 relaxation (4 atoms, 338 k-points, 6 steps): 12 s on 4 vCPUs (AMD EPYC).", "r²SCAN+rVV10 single point with band energies (4 atoms, 1,728 k-points, bands at 180 k-points, spin-polarised): 25 s on 16 vCPUs (AMD EPYC).", "Together these used 30 vCPU-minutes."]}}